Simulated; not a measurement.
{"formula": "Cs3Cu2I5", "space_group": "Pnma", "property": "electric field gradients and quadrupole couplings", "method": {"name": "r²SCAN+rVV10", "program": "dft", "known_error": "In our tests on 74 crystals, 83 quadrupole couplings of various elements lay typically 10% from the measured ones, and within 25% four times in five, though small ones can be far off."}, "notes": ["The gradients are for atoms at rest. Vzz is the tensor's principal value of largest size. A coupling is the size of eQVzz/h, for the isotope's tabulated quadrupole moment Q (Stone, IAEA, INDC(NDS)-0833, 2021). A site's number counts its element's sites in the structure's order.", "Spin–orbit coupling is left out, which can move the gradients at and beside I. In our tests it moved some heavy elements' by next to nothing, and Bi's in Bi₂Se₃ by over half.", "The remaining notes are on the crystal's structure and ground state.", "r²SCAN+rVV10 puts Cu's and Ag's filled d levels too high, so such a compound's gap is typically 1 to 2 eV too narrow, and can close."], "caution": "Some of these results are doubtful; see the notes after them.", "values": {"sites": {"Cs1": {"Vzz_1e21_V_per_m2": -2.78, "asymmetry": 0.17, "isotope": "133Cs", "quadrupole_coupling_size_MHz": 0.231, "highest_NQR_line_MHz": 0.049}, "Cs2": {"Vzz_1e21_V_per_m2": -3.48, "asymmetry": 0.53, "isotope": "133Cs", "quadrupole_coupling_size_MHz": 0.289, "highest_NQR_line_MHz": 0.06}, "Cu1": {"Vzz_1e21_V_per_m2": -2.86, "asymmetry": 0.87, "Vzz_axis": "at 56° to its shortest bond (to Cu)", "isotope": "63Cu", "quadrupole_coupling_size_MHz": 15.2, "highest_NQR_line_MHz": 8.53}, "Cu2": {"Vzz_1e21_V_per_m2": 6.56, "asymmetry": 0.28, "Vzz_axis": "at 60° to its shortest bond (to Cu)", "isotope": "63Cu", "quadrupole_coupling_size_MHz": 34.9, "highest_NQR_line_MHz": 17.7}, "I1": {"Vzz_1e21_V_per_m2": 22.5, "asymmetry": 0.0, "isotope": "127I", "quadrupole_coupling_size_MHz": 374, "highest_NQR_line_MHz": 112}, "I2": {"Vzz_1e21_V_per_m2": 20.2, "asymmetry": 0.02, "isotope": "127I", "quadrupole_coupling_size_MHz": 336, "highest_NQR_line_MHz": 101}, "I3": {"Vzz_1e21_V_per_m2": 21.8, "asymmetry": 0.01, "isotope": "127I", "quadrupole_coupling_size_MHz": 363, "highest_NQR_line_MHz": 109}, "I4": {"Vzz_1e21_V_per_m2": 27.6, "asymmetry": 0.55, "isotope": "127I", "quadrupole_coupling_size_MHz": 459, "highest_NQR_line_MHz": 131}}}, "structure": {"cell": {"a": 10.089, "b": 11.576, "c": 14.145}, "sites": [["Cs", "4c", 0.0887, 0.25, 0.0505], ["Cs", "8d", 0.0521, 0.5107, 0.3224], ["Cu", "4c", 0.2118, 0.25, 0.4548], ["Cu", "4c", 0.2409, 0.25, 0.6268], ["I", "4c", 0.1593, 0.25, 0.7938], ["I", "4c", 0.2957, 0.25, 0.2841], ["I", "4c", 0.4615, 0.25, 0.0116], ["I", "8d", 0.1938, 0.5589, 0.0497]], "relaxed_in": "r²SCAN+rVV10", "starting_structure": "a measured one from the Crystallography Open Database"}, "ground_state": {"method": "r²SCAN+rVV10", "program": "dft", "energy_above_hull_meV_per_atom": 0, "magnetic_order": "none"}, "notes_on_the_results": {"notes": ["By Löwdin's projections, Cu1's d orbitals hold 9.89 electrons, and dxy + dx²−y² − (dxz + dyz)/2 − dz² is +0.01, with z along the axis of Vzz; Cu2's d orbitals hold 9.88 electrons, and dxy + dx²−y² − (dxz + dyz)/2 − dz² is −0.03, with z along the axis of Vzz. These counts move charge from anions to cations, so they compare only between sites with like neighbours, and to about 0.03 electron. A positive imbalance makes Vzz more positive, but uneven p orbitals, which aren't counted, often outweigh it.", "Where the asymmetry is near 1, Vzz's sign and axis say little."]}, "run_times": {"this_property": ["r²SCAN+rVV10 single point with electric field gradients (40 atoms, 24 k-points): 81 s on 16 vCPUs (Intel Xeon).", "r²SCAN+rVV10 single point (40 atoms, 24 k-points): 78 s on 16 vCPUs (AMD EPYC).", "Together these used 42 vCPU-minutes."]}}